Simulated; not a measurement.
{"material": "amorphous Si₆₇N₂₃H₁₀ at 2.348 g/cm³", "nominal_atomic_percent": {"H": 10.0, "N": 23.0, "Si": 67.0}, "how_its_cells_were_made": "Learned potentials (NEPs) cooled 6 melts of about 109 atoms (starting temperature 3100 to 3500 K) at 6.8 to 29 K/ps, at the stated density. Of several coolings of each, the amorphous one of lowest energy was annealed by the learned potential PET-MAD. The amorphous ones were 6 from NEP89. VASP, in r²SCAN+rVV10 without spin, then relaxed each glass's atoms at 0 K. Springs hindered gas molecules from forming while it was hot. The density is an input. So fast a quench leaves far more dangling bonds than a real film has, and the composition may really crystallise or unmix.", "cell": "Number 2 of 6. One cell's values scatter about the glass's.", "atoms_in_the_cell": {"H": 11, "N": 25, "Si": 73}, "structure": {"method": "A learned potential's quench, last relaxed in r²SCAN+rVV10 by our DFT code.", "cubic_cell_side_angstrom": 11.948, "positions_angstrom": {"H": [[10.44, 6.45, 6.26], [9.27, 2.19, 5.21], [6.95, 1.24, 4.33], [10.67, 5.65, 9.37], [6.83, 3.95, 3.0], [6.17, 10.45, 2.02], [5.2, 8.09, 1.52], [9.43, 2.97, 2.5], [3.85, 9.96, 5.65], [7.49, 0.11, 1.05], [8.21, 9.79, 5.0]], "N": [[5.7, 2.4, 6.34], [7.28, 8.2, 11.85], [8.37, 6.37, 8.42], [8.94, 3.74, 9.64], [7.84, 3.51, 0.22], [5.51, 6.14, 3.69], [7.95, 6.54, 5.44], [5.81, 8.41, 5.34], [5.83, 11.52, 6.04], [9.68, 8.27, 10.05], [9.05, 5.53, 1.95], [4.89, 9.33, 10.73], [9.79, 8.03, 1.05], [9.73, 4.7, 4.44], [8.79, 6.0, 11.22], [6.52, 5.83, 1.1], [4.56, 11.28, 8.68], [7.54, 7.75, 2.84], [7.19, 8.96, 9.18], [8.81, 4.16, 6.89], [8.62, 1.2, 10.85], [11.56, 3.28, 5.81], [6.58, 11.42, 10.57], [9.23, 8.81, 7.29], [10.19, 7.35, 3.8]], "Si": [[1.39, 4.1, 8.49], [10.94, 9.27, 7.44], [9.09, 2.84, 11.13], [2.15, 7.46, 3.13], [5.72, 1.12, 5.16], [4.51, 7.41, 6.1], [4.39, 3.51, 6.73], [7.76, 5.62, 6.95], [0.76, 2.36, 1.68], [11.43, 8.81, 9.68], [9.82, 3.5, 5.62], [0.05, 10.6, 0.81], [0.06, 1.18, 10.04], [0.67, 8.68, 5.94], [2.47, 7.82, 7.13], [4.36, 3.73, 1.15], [4.01, 0.77, 3.5], [4.93, 11.03, 10.4], [5.27, 10.07, 5.15], [3.23, 8.81, 10.81], [5.86, 4.96, 2.47], [2.33, 1.11, 9.72], [6.21, 2.85, 11.8], [10.55, 11.51, 6.46], [5.49, 3.61, 9.71], [6.49, 2.13, 7.94], [1.11, 6.41, 1.34], [0.43, 2.41, 7.11], [2.96, 9.62, 2.6], [5.24, 6.08, 9.57], [6.75, 7.24, 4.35], [1.76, 5.62, 6.74], [0.11, 0.24, 2.58], [3.82, 6.22, 4.26], [8.7, 2.94, 8.12], [2.17, 0.85, 6.45], [9.36, 11.94, 9.81], [11.29, 10.97, 10.64], [9.22, 5.45, 9.65], [6.56, 7.55, 1.36], [9.94, 4.34, 2.78], [11.43, 2.81, 11.64], [0.88, 10.96, 5.74], [2.85, 11.35, 8.25], [5.01, 10.66, 2.93], [0.75, 4.55, 10.71], [9.63, 6.31, 5.05], [6.22, 8.26, 10.44], [2.95, 4.2, 5.1], [8.6, 8.07, 8.69], [10.47, 1.3, 8.1], [9.15, 7.2, 2.44], [3.4, 3.01, 8.84], [0.63, 4.48, 4.98], [7.16, 0.68, 11.65], [1.92, 9.27, 8.91], [2.68, 5.06, 0.12], [11.66, 8.35, 3.79], [2.29, 10.23, 0.46], [8.67, 10.18, 6.37], [2.02, 11.47, 3.74], [3.31, 0.26, 11.69], [3.11, 6.59, 10.48], [8.04, 5.17, 0.58], [10.92, 10.83, 4.18], [0.29, 4.51, 2.61], [3.15, 1.81, 1.56], [11.48, 8.38, 1.35], [7.45, 10.71, 9.18], [5.43, 5.6, 7.29], [5.97, 11.75, 7.77], [0.71, 6.91, 10.77], [8.95, 7.72, 11.51]]}}, "density": {"method": "It's an input.", "g_per_cm3": 2.35}, "pressure": {"method": "The static pressure at that density, in r²SCAN+rVV10 by our DFT code.", "known_error": "It was within 1.5 GPa of VASP's in 19 films. It depends on the quench, and isn't a prediction of a deposited film's stress.", "gpa": 0.0}, "thermal_conductivity": {"method": "Calculated by the harmonic theory of Allen and Feldman, in r²SCAN+rVV10 without spin, by our plane-wave PAW DFT code. That relaxed the cell's atoms again at its volume, to 0.003 eV/Å, and found its force constants by perturbation theory, at 500 eV and the k-point (¼, ¼, ¼). They were interpolated to 4×4×4 wavevectors. The long-ranged forces of the Born charges are left out in this cell, and the levels there are smeared by 0.05 eV. A mode's diffusivity sums its couplings to the others by the heat flux, and we gave that sum's delta function a Gaussian's standard deviation of 1.3 meV, which is four spacings of the lower half of the modes. The modes have Bose–Einstein statistics, and the structure is frozen at every temperature. Anharmonicity, the long free paths of sound waves, any electrons' heat and a film's interfaces are left out.", "known_error": "It failed its check, and can read far too low. For 17 films of silicon nitride, silicon and carbon at room temperature, it gave a median 0.7 of the measured value, and 0.4 to 1.0 for eight in ten. It told them apart no better than one constant does. Hydrogenated silicon came out at a third of the measured value, and a bulk diamond-like carbon at under a tenth. Three carbon films read 0.8 to 1.5 at room temperature, and 0.4 to 0.9 at 100 K.", "at_300_k_w_per_m_k": 0.681, "along_x_y_and_z_at_300_k_w_per_m_k": [0.609, 0.718, 0.716], "by_temperature_w_per_m_k": {"100 K": 0.367, "150 K": 0.505, "200 K": 0.59, "250 K": 0.645, "300 K": 0.681, "400 K": 0.724, "500 K": 0.747, "600 K": 0.761}, "notes_on_the_results": {"cautions": ["Its response to a field was very uneven, or off by over 10% by the program's estimate, so it was run again without the field."]}}, "run_times": ["r²SCAN+rVV10 relaxation, perturbation theory with a field and Allen–Feldman sums in our DFT code (109 atoms): 919 s on 16 vCPUs (AMD EPYC).", "r²SCAN+rVV10 relaxation, perturbation theory and Allen–Feldman sums in our DFT code (109 atoms): 724 s on 16 vCPUs (AMD EPYC)."]}